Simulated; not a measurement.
{"formula": "YRh4O8", "space_group": "R-3m", "property": "magnetocrystalline anisotropy and orbital moments", "method": {"name": "r²SCAN with spin–orbit coupling, by second variation with a local stand-in for r²SCAN's exchange–correlation kernel in the spins' response", "program": "dft", "known_error": "On 20 ferromagnetic metals in our tests, given their measured structures and orders, it had the measured easy direction for 15 and the anisotropy constant within a factor of two for 10, but another order can reverse its sign."}, "notes": ["These values belong to the calculated collinear order, which may well not be the real one, and another order would have others.", "The finest k-mesh has 1,728 points, with 99 empty bands and a smearing of 0.1 eV.", "An element's sites are numbered as they come in the structure.", "The remaining notes are on the crystal's structure and ground state.", "Without a U, r²SCAN can turn an insulating oxide or halide with moments into a metal.", "r²SCAN can give a metal moments that are too large, or that the real one lacks, and can choose the wrong order."], "caution": "Some of these results are doubtful; see the notes after them.", "values": {"anisotropy_constant_MJ_per_m3": null}, "structure": {"cell": {"a": 6.14, "c": 15.187}, "sites": [["Y", "3a", 0, 0, 0], ["Rh", "3b", 0, 0, 0.5], ["Rh", "9d", 0.5, 0, 0.5], ["O", "6c", 0, 0, 0.2264], ["O", "18h", 0.1656, 0.8344, 0.0984]], "relaxed_in": "r²SCAN", "starting_structure": "a calculated one from the Alexandria database"}, "ground_state": {"method": "r²SCAN", "program": "dft", "energy_above_hull_meV_per_atom": 100, "magnetic_order": "ferromagnetic", "kind_of_order_is_decided_in_this_method": false}, "notes_on_the_results": {"notes": ["None of the figures below is given as a value, since r²SCAN loses the gap that the crystal has in its ground state.", "Spin–orbit coupling is added to the collinear state by second variation. In r²SCAN the spin moments within atomic spheres are Rh1 0.06, Rh2 0.14, O1 0.14 μB. The net spin moment gives μ₀M = 0.07 T.", "The easy axis comes out as c. Spins at right angles to it, along a, cost 0.142 meV per magnetic atom more, so K = 0.41 MJ/m³, to within about 0.15 from the k-points and their smearing.", "Orbital moments within atomic spheres, in second variation, with the spins along c and then along a, and positive where parallel to the atom's spin: Rh1 0.001 and 0.006; Rh2 0.004 and 0.030; O1 0.003 and 0.009 μB.", "The remaining notes are on the crystal's structure and ground state.", "The magnetic order is undecided, since a rougher run with opposed spins, which are slight within the atomic spheres, ended near or below parallel spins and wasn't followed up."]}, "run_times": {"this_property": ["r²SCAN single point with force-theorem magnetic anisotropy, 2 runs (13 atoms, 6×6×6 k-mesh, spin-polarised): 29 s and 55 s (12×12×12 k-mesh for the non-self-consistent bands) on 16 vCPUs.", "pymatgen, Ewald sums of magnetic dipoles: 1 s on 4 vCPUs (Intel Xeon).", "Together these used 22 vCPU-minutes."]}}